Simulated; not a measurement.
{"formula": "V2CrIr5", "space_group": "Pbam", "property": "electric field gradients and quadrupole couplings", "method": {"name": "r²SCAN", "program": "dft", "known_error": "These runs use the DFT code's usual PAW data, as the ground state did."}, "notes": ["The gradients are for atoms at rest. Vzz is the tensor's principal value of largest size. A coupling is the size of eQVzz/h, for the isotope's tabulated quadrupole moment Q (Stone, IAEA, INDC(NDS)-0833, 2021). A site's number counts its element's sites in the structure's order.", "Spin–orbit coupling is left out, which can move the gradients at and beside Ir. In our tests it moved some heavy elements' by next to nothing, and Bi's in Bi₂Se₃ by over half.", "The gradients are those of the magnetic state, whose order, uneven filling of the orbitals or slight distortion can give a site a gradient or an asymmetry that the structure's symmetry forbids. Where it makes a site's atoms differ, the largest is given. An NQR line leaves out the hyperfine field of that order, which would split it.", "The remaining notes are on the crystal's structure and ground state.", "r²SCAN puts the magnetic metals Cr, Fe and Co too low in energy beside many of their compounds, so one that has been made can seem unstable, most of all where that element is among its competing phases.", "r²SCAN can give a metal moments that are too large, or that the real one lacks, and can choose the wrong order."], "caution": "Some of these results are doubtful; see the notes after them.", "values": {"sites": {"V": {"Vzz_1e21_V_per_m2": -0.58, "asymmetry": 0.13, "isotope": "51V", "quadrupole_coupling_size_MHz": 0.735, "highest_NQR_line_MHz": 0.157}, "Cr": {"Vzz_1e21_V_per_m2": 2.03, "asymmetry": 0.34, "isotope": "53Cr", "quadrupole_coupling_size_MHz": 7.38, "highest_NQR_line_MHz": 3.76}, "Ir1": {"Vzz_1e21_V_per_m2": 5.77, "asymmetry": 0.05, "Vzz_axis": "at 46° to its shortest bond (to V)", "isotope": "191Ir", "quadrupole_coupling_size_MHz": 114, "highest_NQR_line_MHz": 56.9}, "Ir2": {"Vzz_1e21_V_per_m2": 4.58, "asymmetry": 0.12, "Vzz_axis": "at 40° to its shortest bond (to V)", "isotope": "191Ir", "quadrupole_coupling_size_MHz": 90.4, "highest_NQR_line_MHz": 45.3}, "Ir3": {"Vzz_1e21_V_per_m2": 4.8, "asymmetry": 0.43, "Vzz_axis": "along c", "isotope": "191Ir", "quadrupole_coupling_size_MHz": 94.8, "highest_NQR_line_MHz": 48.8}}}, "structure": {"cell": {"a": 5.361, "b": 10.708, "c": 3.837}, "sites": [["V", "4g", 0.228, 0.3701, 0], ["Cr", "2b", 0, 0, 0.5], ["Ir", "2d", 0, 0.5, 0.5], ["Ir", "4g", 0.2379, 0.1221, 0], ["Ir", "4h", 0.0117, 0.7498, 0.5]], "relaxed_in": "r²SCAN", "starting_structure": "a calculated one from the Alexandria database"}, "ground_state": {"method": "r²SCAN", "program": "dft", "energy_above_hull_meV_per_atom": 19, "magnetic_order": "antiferromagnetic"}, "notes_on_the_results": {"notes": ["By Löwdin's projections in the DFT code, Ir1's d orbitals hold 7.92 electrons, and dxy + dx²−y² − (dxz + dyz)/2 − dz² is −0.04, with z along the axis of Vzz; Ir2's d orbitals hold 7.92 electrons, and dxy + dx²−y² − (dxz + dyz)/2 − dz² is −0.04, with z along the axis of Vzz; Ir3's d orbitals hold 7.90 electrons, and dxy + dx²−y² − (dxz + dyz)/2 − dz² is +0.01, with z along the axis of Vzz. These counts move charge from anions to cations, so they compare only between sites with like neighbours, and to about 0.03 electron. A positive imbalance makes Vzz more positive, but uneven p orbitals, which aren't counted, often outweigh it.", "The gradient at Ir1, Ir2 and Ir3 is less sure than the known error says.", "At V and Cr, a coarser mesh of k-points may change the gradient by up to a quarter, or by 0.04 × 10²¹ V/m² where it is small."]}, "run_times": {"this_property": ["r²SCAN single point with electric field gradients (32 atoms, 240 k-points, spin-polarised): 3.0 min on 16 vCPUs (Intel Xeon).", "r²SCAN single point with electric field gradients on a coarser k-mesh as a check (32 atoms, 120 k-points, spin-polarised): 5.1 min on 16 vCPUs (Intel Xeon).", "r²SCAN single point (32 atoms, 210 k-points, spin-polarised): 4.0 min on 16 vCPUs (Intel Xeon).", "Together these used 3.2 vCPU-hours."]}}